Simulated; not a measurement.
{"formula": "Sc6CSe3S2", "space_group": "C2/m", "property": "plasma frequency and Fermi velocity", "method": {"name": "r²SCAN", "program": "The DFT code and BoltzTraP2 26.3.1", "known_error": "In our tests on 28 metals, its plasma frequencies missed the measured ones by 13% in the median and were mostly too high, most of all in the magnets Fe and FeSn, at 1.7 and 2.6 times the measured."}, "notes": ["BoltzTraP2 interpolated the bands from 706 irreducible k-points. The sums over the Fermi surface are at 300 K, without spin–orbit coupling. The plasma frequency is Drude's, unscreened. All electrons are taken to have one mean free path λ, which isn't calculated. Correlations that make electrons heavier are left out."], "structure": {"cell": {"a": 6.407, "b": 11.086, "c": 6.509, "beta": 109.05}, "sites": [["Sc", "4i", 0.2279, 0, 0.7845], ["Sc", "8j", 0.2205, 0.1502, 0.2115], ["C", "2a", 0, 0, 0], ["Se", "2d", 0, 0.5, 0.5], ["Se", "4h", 0, 0.1726, 0.5], ["S", "4g", 0, 0.3341, 0]], "relaxed_in": "r²SCAN", "starting_structure": "a calculated one from the Alexandria database"}, "values": {"plasma_frequency_eV": 3.46, "rms_fermi_velocity_1e5_m_per_s": 4.42, "resistivity_times_mean_free_path_1e-16_ohm_m2": 18.7, "lowest_plasma_frequency_eV": 2.69, "highest_plasma_frequency_eV": 3.8, "resistivity_times_mean_free_path_along_best_axis_1e-16_ohm_m2": 15.4, "resistivity_times_mean_free_path_along_worst_axis_1e-16_ohm_m2": 29.4}, "ground_state": {"method": "r²SCAN", "program": "dft", "energy_above_hull_meV_per_atom": 0, "magnetic_order": "none"}, "notes_on_the_results": {"notes": ["The plasma frequency is 3.80 eV along b, 3.76 at 2° from a and 2.69 at 2° from the normal to the ab plane, with a root mean square of 3.46. On their own k-mesh, these sums have 0.43 states per eV and atom at the Fermi level.", "The resistivity times λ is 15.4 × 10⁻¹⁶ Ω m² along b, 16.1 at 2° from a and 29.4 at 2° from the normal to the ab plane, with a harmonic mean of 18.7."]}, "run_times": {"this_property": ["r²SCAN single point with band energies, 5 runs (12 atoms, 6×6×6 k-mesh): from 12 s (bands at 107 k-points) to 26 s (bands at 706 k-points) on 16 vCPUs (AMD EPYC), summing to 99 s.", "BoltzTraP2, band interpolation and Boltzmann transport, 3 runs (12 atoms, 4 bands): from 3 s (107 irreducible k-points) to 6 s (706 irreducible k-points) on 4 vCPUs (Intel Xeon), summing to 12 s.", "Together these used 27 vCPU-minutes."]}}